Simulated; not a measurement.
{"formula": "Na3TiIr3S8", "space_group": "R-3m", "property": "Mössbauer parameters", "of": {"nucleus": "193Ir"}, "method": {"name": "r²SCAN", "program": "dft", "known_error": "These runs use's own PAW data, which differ from the ground state's."}, "notes": ["Spin–orbit coupling is left out, which can move the gradients at and beside Ir. In our tests it moved some heavy elements' by next to nothing, and Bi's in Bi₂Se₃ by over half."], "caution": "The crystal's structure or ground state is in some doubt; see the notes after the results.", "structure": {"cell": {"a": 7.112, "c": 19.48}, "sites": [["Na", "9d", 0.5, 0, 0.5], ["Ti", "3a", 0, 0, 0], ["Ir", "9e", 0.5, 0, 0], ["S", "6c", 0, 0, 0.2717], ["S", "18h", 0.1626, 0.8374, 0.6002]], "relaxed_in": "r²SCAN", "starting_structure": "a calculated one from the Alexandria database"}, "values": {"sites": {"Ir": {"isomer_shift_mm_per_s": -1.0, "quadrupole_splitting_mm_per_s": -1.81, "Vzz_1e21_V_per_m2": -11.7, "asymmetry": 0.13, "Vzz_axis": "at 37° to its shortest bond (to S)"}}}, "ground_state": {"method": "r²SCAN", "program": "dft", "energy_above_hull_meV_per_atom": 58, "magnetic_order": "none"}, "notes_on_the_results": {"notes": ["The parameters are for atoms at rest. Velocities are for the γ ray of 73 keV. The splitting has the sign of eQVzz, for the ground level's tabulated quadrupole moment Q of +751 mb (Stone, IAEA, INDC(NDS)-0833, 2021).", "By Löwdin's projections in the DFT code, Ir's d orbitals hold 7.84 electrons, and dxy + dx²−y² − (dxz + dyz)/2 − dz² is +0.02, with z along the axis of Vzz. These counts move charge from anions to cations, so they compare only between sites with like neighbours, and to about 0.03 electron. A positive imbalance makes Vzz more positive, but uneven p orbitals, which aren't counted, often outweigh it.", "The isomer shift is against Ir metal, from the density at the nucleus by a straight line that is fitted to the measured shifts of 7 sites. So few sites make the known error itself unsure, and five of them are complex ions, which we calculated in salts of our own choice.", "The remaining notes are on the crystal's structure and ground state.", "In r²SCAN, a gap as narrow as this crystal's is often half the real one, or less."]}, "run_times": {"this_property": ["r²SCAN single point with electric field gradients (15 atoms, 162 k-points): 24 s on 4 vCPUs (Intel Xeon).", "r²SCAN single point (15 atoms, 162 k-points): 21 s on 4 vCPUs (Intel Xeon).", "Together these used 3.0 vCPU-minutes."]}}